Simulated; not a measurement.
{"formula": "Ce2N2S", "space_group": "P-3m1", "property": "spin–orbit splittings at the band edges", "method": {"name": "r²SCAN with spin–orbit coupling", "program": "dft", "known_error": "In our tests on 11 semiconductors with no atom heavier than tellurium, r²SCAN's split-off energies were typically 5% under the measured ones (in Carrier and Wei, arXiv:cond-mat/0403409), while its gaps are usually too narrow, and its spin splittings have had only one test against measurement (Sakano et al., arXiv:1205.3005)."}, "notes": ["The bands, and so the gap, were made self-consistent with spin–orbit coupling, with no atom moved.", "The crystal has an inversion, which with time reversal keeps every level twofold, so no band's spins are split."], "values": {"r²SCAN_gap_without_the_coupling_eV": 1.09, "r²SCAN_gap_with_the_coupling_eV": 1.05, "valence_top_at": "K", "conduction_bottom_at": "Γ", "valence_spin_splitting_meV": 0, "valence_spin_splitting_coefficient_α_eV_Å": 0, "conduction_spin_splitting_meV": 0, "conduction_spin_splitting_coefficient_α_eV_Å": 0}, "structure": {"cell": {"a": 3.901, "c": 6.748}, "sites": [["Ce", "2d", "1/3", "2/3", 0.2884], ["N", "2d", "1/3", "2/3", 0.6283], ["S", "1a", 0, 0, 0]], "relaxed_in": "r²SCAN", "starting_structure": "a calculated one, made by putting other elements into a structure from the Materials Project or the Crystallography Open Database and relaxing it with the learned potential PET-OMat"}, "ground_state": {"method": "r²SCAN", "program": "dft", "energy_above_hull_meV_per_atom": 0, "magnetic_order": "none"}, "notes_on_the_results": {"notes": ["Without the coupling, neither edge is a threefold level that lies clear of the other bands, so no split-off energy is given.", "The remaining notes are on the crystal's structure and ground state.", "At its size, the gap in r²SCAN is typically 20 to 40% too narrow, by our tests, and can be under half the real one."]}, "run_times": {"this_property": ["r²SCAN+SOC single point with band energies (5 atoms, 144 k-points, with a search for the band edges over many further k-points): 3 s on 16 vCPUs (AMD EPYC)."]}}